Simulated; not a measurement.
{"formula": "CaWO4", "space_group": "I4_1/a", "property": "sound speeds, the Debye temperature, and rough estimates of the thermal conductivity", "method": {"name": "Christoffel's equation for sound, starting from the crystal as relaxed in revPBE+D3", "program": "dft", "run_in": "revPBE+D3", "by_quantity": ["Debye temperature, longitudinal speed of sound, transverse speed of sound: revPBE+D3, from the elastic constants"], "in_general": "The elastic constants, from strained cells in the ground state's own method, give the speeds and the Debye temperature. Cahill's model gives the conductivity of a glass, and Slack's formula a rough one for the crystal, with no scattering calculated and the anharmonicity guessed from Poisson's ratio. In our test on 51 measured crystals, with r²SCAN's elastic constants, Slack's was typically off by a factor of 2.6, either way. The ground state's own program gives the stresses. Our own scripts fit the elastic constants to them, and apply the published formulas."}, "structure": {"origin_choice": 2, "cell": {"a": 5.264, "c": 11.445}, "sites": [["Ca", "4a", 0, 0.25, 0.125], ["W", "4b", 0, 0.25, 0.625], ["O", "16f", 0.1519, 0.0067, 0.7106]], "relaxed_in": "revPBE+D3", "starting_structure": "a measured one from the Crystallography Open Database"}, "values": {"longitudinal_sound_speed_of_a_polycrystal_in_km/s": 4.5, "shear_sound_speed_of_a_polycrystal_in_km/s": 2.42, "Debye_mean_of_the_sound_speeds_in_km/s": 2.68, "highest_sound_speed_in_any_direction_in_km/s": 5.03, "lowest_sound_speed_in_any_direction_in_km/s": 1.99, "acoustic_impedance_of_a_polycrystal_in_MRayl": 27.1, "Debye_temperature_from_the_elastic_constants_in_K": 338, "least_lattice_thermal_conductivity_at_300_K_by_Cahill's_model_in_W/(m_K)": 0.85, "lattice_thermal_conductivity_at_300_K_by_Slack's_formula_in_W/(m_K)": 2.8}, "notes_on_the_results": {"notes": ["Sound, from the elastic constants by the DFT code's revPBE+D3: in a polycrystal 4.50 km/s lengthwise and 2.42 in shear, from a bulk modulus of 75.1 GPa, a shear modulus of 35.3 GPa and a density of 6.03 g/cm³. Its acoustic impedance is 27.1 MRayl.", "The three waves' speeds in km/s are 4.82, 2.45 and 2.27 along a; 4.42, 2.27 and 2.27 along c. Over all directions they range from 1.99 to 5.03.", "Debye temperature: 338 K, from a mean speed of 2.68 km/s, which is over the single crystal's directions and weights the slowest waves most.", "Cahill's model gives 0.85 W/(m K) at 300 K for the conductivity that its lattice would have as a glass, which is roughly the least that it could have.", "Slack's formula gives 2.8 W/(m K) at 300 K, for 12 atoms in the primitive cell and a Grüneisen parameter of 1.75, which is only guessed from Poisson's ratio, 0.30. No scattering of phonons was calculated."]}, "run_times": {"this_calculation": ["revPBE+D3 relaxation in a fixed cell for the elastic constants, 3 runs (12 atoms, 128 k-points): from 9 s (5 steps) to 15 s (6 steps) on 16 vCPUs (Intel Xeon), summing to 37 s.", "revPBE+D3 relaxation in a fixed cell for the elastic constants, 2 runs (12 atoms, 128 k-points): 8 s (2 steps) and 29 s (5 steps) on 4 vCPUs (Intel Xeon).", "Together these used 12 vCPU-minutes."]}}